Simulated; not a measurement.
{"formula": "BaY2S4", "space_group": "Pnma", "property": "dielectric response", "method": {"name": "r²SCAN perturbation theory for the field, and r²SCAN+rVV10 finite displacements for the vibrations, at 0 K", "program": "dft", "known_error": "In our tests against measurements, in r²SCAN, electronic permittivities of main-group and closed-shell compounds were typically 4% too high (65 crystals), and static ones under 20 were 4% off (85, mostly measured at room temperature)."}, "notes": ["The indices and the reflectance, at normal incidence, hold well below the gap and above the vibrations, and the polarisability is by Clausius and Mossotti's relation. A single permittivity is a mean over directions, and the single index and the reflectance follow from the mean electronic permittivity. The principal indices are listed lowest first, and the birefringence is their spread.", "Tensors have x along a and y in the plane of a and b, and a Born tensor is that of the atom at its site's listed position, with a row for each direction of the field. An element's sites are numbered in the structure's order.", "The listed frequencies are harmonic, at Γ and transverse, with each degenerate set given once. Stability away from Γ wasn't calculated.", "The remaining notes are on the crystal's structure and ground state.", "The gap in r²SCAN+rVV10 is typically 20 to 30% too narrow, by our tests."], "structure": {"cell": {"a": 12.217, "b": 4.031, "c": 14.492}, "sites": [["Ba", "4c", 0.2424, 0.25, 0.1618], ["Y", "4c", 0.0678, 0.25, 0.3916], ["Y", "4c", 0.0788, 0.25, 0.8984], ["S", "4c", 0.0818, 0.25, 0.5774], ["S", "4c", 0.2925, 0.25, 0.8358], ["S", "4c", 0.3748, 0.25, 0.5234], ["S", "4c", 0.478, 0.25, 0.283]], "relaxed_in": "r²SCAN+rVV10", "starting_structure": "a calculated one from the Materials Project"}, "values": {"static_permittivity": 13.8, "electronic_permittivity": 5.48, "ionic_permittivity": 8.36, "refractive_index": 2.34, "principal_refractive_indices": [2.306, 2.35, 2.367], "birefringence": 0.06, "reflectance_below_the_gap": 0.161, "electronic_polarisability_Å3_per_formula_unit": 25.5, "static_permittivity_tensor": [[13.1, 0, 0], [0, 14.6, 0], [0, 0, 13.8]], "electronic_permittivity_tensor": [[5.32, 0, 0], [0, 5.6, 0], [0, 0, 5.52]], "born_charges_e": [{"site": "Ba", "mean": 2.71, "tensor": [[2.95, 0, 0.03], [0, 2.45, 0], [0.12, 0, 2.73]]}, {"site": "Y1", "mean": 3.84, "tensor": [[3.3, 0, -0.21], [0, 4.1, 0], [-0.11, 0, 4.1]]}, {"site": "Y2", "mean": 3.72, "tensor": [[3.41, 0, -0.39], [0, 4.23, 0], [-0.27, 0, 3.53]]}, {"site": "S1", "mean": -2.53, "tensor": [[-2.36, 0, -0.11], [0, -2.75, 0], [0.03, 0, -2.48]]}, {"site": "S2", "mean": -2.6, "tensor": [[-2.99, 0, -0.11], [0, -2.77, 0], [-0.1, 0, -2.05]]}, {"site": "S3", "mean": -2.54, "tensor": [[-2.24, 0, 0.09], [0, -2.76, 0], [0.04, 0, -2.62]]}, {"site": "S4", "mean": -2.6, "tensor": [[-2.07, 0, 0.42], [0, -2.5, 0], [0.52, 0, -3.22]]}], "infrared_active_frequencies_cm-1": [57, 61, 67, 78, 86, 89, 111, 115, 119, 124, 148, 150, 151, 158, 192, 196, 203, 208, 215, 218, 222, 228, 239, 243, 253, 259, 282, 287, 301, 315, 323, 327], "permittivity_that_each_adds": [0.0, 0.0, 0.12, 0.01, 0.02, 0.01, 0.25, 0.46, 0.02, 0.31, 0.07, 0.04, 0.01, 0.41, 0.0, 1.2, 2.75, 0.04, 0.17, 0.91, 0.0, 0.01, 0.27, 0.84, 0.1, 0.28, 0.01, 0.01, 0.0, 0.0, 0.0, 0.04], "other_optical_frequencies_cm-1": [51, 58, 64, 66, 71, 74, 75, 81, 86, 86, 86, 93, 94, 97, 108, 127, 136, 148, 150, 153, 159, 171, 175, 205, 206, 207, 207, 209, 215, 220, 220, 222, 224, 224, 226, 227, 227, 230, 231, 231, 231, 260, 262, 264, 287, 294, 308, 331, 336], "highest_polar_longitudinal_frequency_cm-1": 349}, "ground_state": {"method": "r²SCAN+rVV10", "program": "dft", "energy_above_hull_meV_per_atom": 0, "magnetic_order": "none"}, "notes_on_the_results": {"notes": ["Of the 8.36 that the ions add to the mean permittivity, 2.75 comes from the vibration at 203 cm⁻¹ (kinetic energy 70% S and 28% Y), 1.20 from that at 196 cm⁻¹ (72% S and 27% Y) and 0.91 from that at 218 cm⁻¹ (75% S and 25% Y). The lowest vibration that adds 0.1 or more is at 67 cm⁻¹ (54% Y, 32% S and 14% Ba), and adds 0.12. The polar vibrations' mean frequency, weighted by what each adds and taken over inverse squares, is 173 cm⁻¹.", "The lowest optical vibration's kinetic energy is 42% Y, 35% Ba and 23% S, and the highest one's 87% S and 11% Y.", "The structure's symmetry forbids piezoelectricity."]}, "run_times": {"this_property": ["r²SCAN+rVV10 finite-difference Γ-point phonons with their ground state (28 atoms, 24 k-points): 4.2 min on 16 vCPUs (AMD EPYC).", "r²SCAN DFPT permittivity and Born charges with their ground state (28 atoms, 24 k-points, further k-points of its own for the field's response): 65 s on 16 vCPUs (AMD EPYC).", "Together these used 85 vCPU-minutes."]}}